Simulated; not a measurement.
{"formula": "CaTi2SnO6", "space_group": "Amm2", "property": "electronic permittivity and Born charges", "method": {"name": "HSE06 perturbation theory, with the ions held, on the structure from r²SCAN", "program": "dft", "known_error": "In our tests of HSE06 on 19 crystals without moments, the electronic permittivity was typically 2% from the measured one, and at worst 35% too low."}, "notes": ["The indices and the reflectance, at normal incidence, hold well below the gap and above the vibrations, and the polarisability is by Clausius and Mossotti's relation. A single permittivity is a mean over directions, and the single index and the reflectance follow from the mean electronic permittivity. The principal indices are listed lowest first, and the birefringence is their spread.", "Tensors have x along a and y in the plane of a and b, and a Born tensor is that of the atom at its site's listed position, with a row for each direction of the field. An element's sites are numbered in the structure's order.", "The structure's stability wasn't tested in HSE06.", "The values leave out spin–orbit coupling.", "The remaining notes are on the crystal's structure and ground state.", "The gap in r²SCAN is typically 20 to 30% too narrow, by our tests."], "values": {"electronic_permittivity": 4.7, "refractive_index": 2.17, "principal_refractive_indices": [2.144, 2.172, 2.185], "birefringence": 0.041, "reflectance_below_the_gap": 0.136, "electronic_polarisability_Å3_per_formula_unit": 16.9, "electronic_permittivity_tensor": [[4.72, 0, 0], [0, 4.77, 0], [0, 0, 4.6]], "born_charges_e": [{"site": "Ca", "mean": 2.63, "tensor": [[2.44, 0, 0], [0, 2.74, 0], [0, 0, 2.71]]}, {"site": "Ti", "mean": 4.92, "tensor": [[5.11, 0, 0], [0, 5.29, -0.38], [0, -0.22, 4.37]]}, {"site": "Sn", "mean": 3.17, "tensor": [[3.58, 0, 0], [0, 2.94, 0], [0, 0, 2.97]]}, {"site": "O1", "mean": -2.8, "tensor": [[-3.04, 0, 0], [0, -3.39, 0], [0, 0, -1.95]]}, {"site": "O2", "mean": -2.88, "tensor": [[-1.85, 0, 0], [0, -4.97, 0], [0, 0, -1.81]]}, {"site": "O3", "mean": -2.76, "tensor": [[-4.13, 0, 0], [0, -2.25, 0.84], [0, 0.55, -1.9]]}, {"site": "O4", "mean": -2.22, "tensor": [[-1.54, 0, 0], [0, -1.7, -0.24], [0, -0.22, -3.43]]}]}, "structure": {"cell": {"a": 3.711, "b": 7.502, "c": 9.218}, "sites": [["Ca", "2a", 0, 0, 0], ["Ti", "4e", 0.5, 0.2485, 0.281], ["Sn", "2a", 0, 0, 0.4975], ["O", "2b", 0.5, 0, 0.366], ["O", "2b", 0.5, 0, 0.8191], ["O", "4d", 0, 0.2383, 0.3482], ["O", "4e", 0.5, 0.1964, 0.0974]], "relaxed_in": "r²SCAN", "starting_structure": "a calculated one, made by putting other elements into a structure from the Materials Project or the Crystallography Open Database and relaxing it with the learned potential PET-OMat"}, "ground_state": {"method": "r²SCAN", "program": "dft", "energy_above_hull_meV_per_atom": 39, "magnetic_order": "none"}, "run_times": {"this_property": ["HSE06 single point (10 atoms, 32 k-points): 11 s on 16 vCPUs (AMD EPYC).", "HSE06 DFPT permittivity and Born charges with their ground state (10 atoms, 32 k-points, further k-points of its own for the field's response): 35 s on 16 vCPUs (AMD EPYC).", "Together these used 12 vCPU-minutes."]}}